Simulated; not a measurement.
{"formula": "NpRu2RhB2", "space_group": "Cmmm", "property": "relaxed structure and formation energy", "method": {"name": "r²SCAN", "program": "dft", "known_error": "On compounds of Pa to Cm in our tests, with or without rVV10, it missed over 50 measured formation enthalpies by 0.07 to 0.08 eV per atom and 147 volumes by 2.2% on average."}, "notes": ["A learned potential took the relaxation's first steps, and DFT finished it. No distortion of lower symmetry was looked for, except any that an order of spins or orbitals brings, so the crystal may be unstable against one.", "The values with spin–orbit coupling rest on a further run, with no atom moved and the spins started along c. All the others leave it out. With Pa to Cm we haven't tested the coupling's effect on the formation energy against measurement, and it can differ much between functionals and between programs.", "The hull is built from a list of measured and predicted phases of these elements, in the same method. Most of those were relaxed by a learned potential and then loosely by DFT, which in a few left the potential's cell as it was.", "In our tests the cohesive energies of 22 transition metals missed by 0.4 eV per atom on average, and a compound carries its elements' errors in proportion.", "In our tests the cohesive energies of Th to Cm missed by up to 1 eV per atom.", "The states at the Fermi level are averaged over about 0.1 eV.", "Our list of phases has no other structure of this formula, so none was compared.", "A partly filled 5f shell has several states in r²SCAN, and a calculation can end in one that is up to 0.1 eV per atom above the lowest, with another gap and another ranking of the magnetic orders. In our tests, r²SCAN's volumes for metals with moments on uranium, plutonium or americium ran from 6% too small to 15% too large.", "The moments on neptunium are the spins alone, without the orbital moment, which opposes the spin and is usually as large or larger. The real moments on neptunium, and their order, may be quite different, and in many such metals they vanish.", "Neptunium has no stable isotope, so this crystal is radioactive.", "DFT can miss strong correlation in the 5f bands of neptunium, so the real states at the Fermi level may be quite different.", "r²SCAN can give a metal moments that are too large, or that the real one lacks, and can choose the wrong order."], "structure": {"cell": {"a": 5.613, "b": 9.433, "c": 2.963}, "sites": [["Np", "2a", 0, 0, 0], ["Ru", "4f", 0.25, 0.25, 0.5], ["Rh", "2c", 0.5, 0, 0.5], ["B", "4i", 0, 0.3279, 0]], "relaxed_in": "r²SCAN", "before_relaxation": {"source": "a guess, made by putting other elements into another crystal's structure, and relaxing or resizing it with learned potentials", "space_group": "Cmmm", "cell": {"a": 5.614, "b": 9.407, "c": 2.977}, "sites": [["Np", "2a", 0, 0, 0], ["Ru", "4f", 0.25, 0.25, 0.5], ["Rh", "2c", 0.5, 0, 0.5], ["B", "4i", 0, 0.3277, 0]]}}, "values": {"formation_energy_eV_per_atom": -0.591, "energy_above_hull_meV_per_atom": 0, "cohesive_energy_eV_per_atom": 6.39, "band_gap_eV": 0.0, "states_at_fermi_level_per_eV_per_atom": 0.52, "unenhanced_sommerfeld_coefficient_mJ_per_K2_per_mol_of_atoms": 1.21, "density_g_per_cm3": 11.93, "volume_Å3_per_atom": 13.07, "magnetic_order": "ferromagnetic", "kind_of_order_is_decided_in_this_method": true, "net_moment_μB_per_formula_unit": 3.47, "formation_energy_with_spin_orbit_eV_per_atom": -0.584, "band_gap_with_spin_orbit_eV": 0.0, "states_at_fermi_level_with_spin_orbit_per_eV_per_atom": 0.52, "dimensions_of_bonding": 3, "is_polar": false, "nearest_neighbours_Å": {"Ru–B": 2.17, "Rh–B": 2.2, "Np–Np": 2.96}, "neighbours": {"Np": "2 Np at 2.96 Å, 6 B (2 at 3.09 and 4 at 3.24 Å), 8 Ru at 3.12 Å and 4 Rh at 3.17 Å", "Ru": "4 B at 2.17 Å, 2 Rh at 2.74 Å, 4 Ru (2 at 2.81 and 2 at 2.96 Å) and 4 Np at 3.12 Å", "Rh": "4 B at 2.20 Å, 4 Ru at 2.74 Å, 2 Rh at 2.96 Å and 4 Np at 3.17 Å", "B": "4 Ru at 2.17 Å, 2 Rh at 2.20 Å and 3 Np (1 at 3.09 and 2 at 3.24 Å)"}, "lowest_mixture_of_other_formulas": [{"formula": "NpRu3B2", "space_group": "P6/mmm", "share_of_atoms": 0.5, "formation_energy_eV_per_atom": -0.477, "structure_is_by_analogy": true}, {"formula": "NpRh3B", "space_group": "Pm-3m", "share_of_atoms": 0.278, "formation_energy_eV_per_atom": -0.697, "structure_is_by_analogy": true}, {"formula": "NpRu4B4", "space_group": "I4_1/acd", "share_of_atoms": 0.167, "formation_energy_eV_per_atom": -0.486, "structure_is_by_analogy": true}, {"formula": "NpRuB4", "space_group": "Pbam", "share_of_atoms": 0.056, "formation_energy_eV_per_atom": -0.601, "structure_is_by_analogy": true}], "energy_above_that_mixture_meV_per_atom": -44}, "notes_on_the_results": {"notes": ["The formation energy is relative to α-Np, hcp Ru, fcc Rh and α-rhombohedral B.", "The relaxed crystal is itself among the listed phases, one built by analogy with a form of CeRu₂RhB₂."]}, "run_times": {"relaxation_and_ground_state": ["The learned potential PET-OMat, first guess at the structure, which DFT may not use (6 atoms): 10 s on 4 vCPUs (Intel Xeon).", "r²SCAN single point, 8 runs (spin-polarised): from 30 s (6 atoms, 120 k-points) to 2.6 min (6 atoms, 1,152 k-points) on 4 vCPUs (Intel Xeon), summing to 9.7 min.", "r²SCAN single point, 9 runs (spin-polarised): from 15 s (12 atoms, 300 k-points, light settings) to 5.3 min (24 atoms, 576 k-points) on 16 vCPUs, summing to 16 min.", "r²SCAN relaxation, 4 runs (spin-polarised): from 44 s (6 atoms, 480 k-points, 6 steps) to 7.8 min (24 atoms, 128 k-points, 10 steps) on 16 vCPUs (Intel Xeon), summing to 15 min.", "r²SCAN single point with band energies (6 atoms, 2,304 k-points, bands at 431 k-points, spin-polarised): 49 s on 16 vCPUs (Intel Xeon).", "r²SCAN single point with density of states (6 atoms, 250 k-points, 2,000-point k-mesh for the density of states, spin-polarised): 16 s on 16 vCPUs (Intel Xeon).", "r²SCAN+SOC single point with density of states (6 atoms, 250 k-points, 2,000-point k-mesh for the density of states): 2.3 min on 16 vCPUs (Intel Xeon).", "Together these used 9.8 vCPU-hours."]}}